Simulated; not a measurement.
{"series": "H at the O vacancy of amorphous SiO₂ in a stack of monoclinic HfO₂(001) on amorphous SiO₂, by its depth at interface 1, monoclinic HfO₂(001) under amorphous SiO₂", "what_changes": "its depth, and with it the local bonds and strain, which differ from site to site", "about": "These values are gathered from the members' own records, and the series may have further members that aren't given here. A pair of members is compared in the methods that have both. The methods disagree on it if two put it in opposite orders, each by more than any stated margin, and it's otherwise too close to tell if one is within that margin. Signs are counted likewise. A percentage is null where the mean size is within the margin. Agreement between methods doesn't show that they're right.", "quantities": [{"quantity": "the binding energy against the free atoms or radicals, in eV, with the Fermi level at mid-gap in monoclinic HfO₂"}, {"quantity": "the energy that passivation takes up, in eV, with atoms exchanged with their elements and the Fermi level at mid-gap in monoclinic HfO₂"}, {"quantity": "the level +3/+2 with the passivant, in eV over the valence edge of monoclinic HfO₂", "methods_and_checks": ["Plane-wave PAW DFT, with waves that fade out about a cutoff of 510 eV and end at 561, the one k-point (¼, ¼, ¼) and 0.01 eV of Gaussian smearing. The meta-GGA r²SCAN and the screened hybrid HSE06 each relaxed all the atoms, at a fixed lattice. The learned potential PET-MAD proposed the forms. Each defect is in its lowest held charge, and a group such as OH is whole unless a note says otherwise. A layer's band edges are calculated apart, in the same functional on a k-mesh, and lined up by the potential at its inner atoms. They are the bulk material's, and lack a thin layer's confinement, though a monolayer's are those of the lone sheet. A crystal's have r²SCAN's shift from spin–orbit coupling, which nothing else has, and a glass's lie in the tails of its bands. Against 10 measured activation energies of H₂'s reaction with dangling bonds and of the H's loss, with zero-point terms, HSE06 was 0.35 eV off on average (16% of their size). That missed our marks, but beat predicting no change between like cases. The others' mean misses were: HISS 0.36 eV (17%), r²SCAN 0.39 eV (18%). At the Si and Ge of a channel, its barriers counted from H₂ in the gas were on average 0.33 eV too low (21%), and its energies to free an H atom 0.48 eV too high (18%). Some of the measured barriers count from H₂ dissolved in the oxide, which could move that first error by 0.1 eV (6%) either way. Those are all in Si, SiGe, SiC or SiO₂, and no other material's, passivant's or step's energy was checked. r²SCAN's anharmonic X–H stretches were on average 2.6% from 12 measured ones, some of them on free surfaces. That failed our check, as it did no better between like cases than predicting no change. Against 10 measured levels of dangling bonds at Si and SiC under SiO₂, HSE06 was 0.58 eV off on average (28% of the gap). That failed our check, as it did no better between like cases than predicting no change. On Si its +1/0 levels were on average 0.31 eV too low (28%), and its 0/−1 levels 0.13 eV too high (12%). On SiC those of a C adatom over a second-layer C, which may not be the measured centre, were 2.01 eV too high (62%). Against 46 measured levels of main-group defects in bulk crystals, placed in the middle of such stacks' channels, HSE06 gave a value for 43, and was 0.13 eV off on average (7% of the gap). That missed our marks, but beat predicting no change between like cases. Against 24 measured levels of transition metals placed likewise, HSE06 was 0.18 eV off on average (13% of the gap). That passed our check. Against 9 measured levels in insulators, which are less surely assigned, HSE06 gave a value for 7, and was 0.54 eV off on average (8% of the insulator's calculated gap), mostly too low. That missed our marks, but beat predicting no change between like cases. Against 36 measured valence offsets at insulators, HSE06 was 0.73 eV off on average (36% of their size), mostly too low. That missed our marks, but beat predicting no change between like cases. HSE06's isotropic hyperfine couplings were a median of 22% from 9 measured ones. That missed our marks, but beat predicting no change between like cases. For monoclinic HfO₂(001) on amorphous SiO₂, the HSE06 barrier for holes from monoclinic HfO₂ into amorphous SiO₂, as a mean over its interfaces, is 0.44 eV (43%) under the median of 2 laboratories' measurements."], "members": [{"member": "at a depth of -0.2 Å (O227, which was bonded to two Hf and one Si)", "note": "In HSE06 these two charges are never the lowest together. In HSE06's charge +3 the passivant has left the vacancy's neighbours, and bonds only to O266. The vacancy has itself moved or spread, so that charge's energies and levels include a rearrangement, which the bare defect's may lack. In HSE06's charge +2 the passivant has left the vacancy's neighbours, and bonds only to O266. The vacancy has itself moved or spread, so that charge's energies and levels include a rearrangement, which the bare defect's may lack. In HSE06's charge +1 and 0 the passivated vacancy has moved or spread, by the test that the bare one has. Such a charge's energies and levels include that rearrangement. Bare: In r²SCAN the search found a lower electronic state for charge −2, whose energy is given without a relaxation of its own. Bare: In HSE06's charge +2 every held start rebonded, so that the defect left the site at which it was made, or spread into the glass. A level to a charge that stayed includes that rearrangement, which needn't be undone when the carrier returns. Bare: In charge +2 the atoms ended in different forms in HSE06 and r²SCAN, so part of their difference is one of structure. With the passivant: In HSE06 these atoms have left their sites in the clean stack, by up to 2.3 Å: in charge +3 and +2, O138 and O233; in charge +1 and 0, H268 and O233. The energies and levels of such a charge include that rearrangement. With the passivant: In HSE06's charge +3 and +2 the stack has rebonded well beyond the defect, and an atom over 5 Å away has moved by over 1 Å. Its energy and levels include that rearrangement.", "HSE06": 4.6, "HISS": 5.28, "TASK": 4.3, "r²SCAN": 3.79}, {"member": "at a depth of 0.6 Å (O266, which was bonded to one Hf and one Si)", "note": "In HSE06 these two charges are never the lowest together. In HSE06's charge +3 the passivant has left the vacancy's neighbours, and bonds only to O133. That charge's energies and levels are those of the open vacancy with the passivant beside it. In HSE06's charge +2 the passivant has left the vacancy's neighbours, and bonds only to O265. That charge's energies and levels are those of the open vacancy with the passivant beside it. Bare: In charge −1 the atoms ended in different forms in HSE06 and r²SCAN, so part of their difference is one of structure. With the passivant: In r²SCAN charge +3 lies 0.21 eV lower, by its relaxation alone, once the defect has moved to a site nearby, which isn't counted here. With the passivant: In HSE06 these atoms have left their sites in the clean stack, by up to 1.7 Å: in charge +3, Si171. The energies and levels of such a charge include that rearrangement. With the passivant: In HSE06's charge +3 the stack has rebonded well beyond the defect, and an atom over 5 Å away has moved by over 1 Å. Its energy and levels include that rearrangement. With the passivant: In HSE06's charge −1 the defect's rebonding has left Si157 short of a bond, about 4 Å away and 1.5 Å into the amorphous SiO₂ from interface 1, monoclinic HfO₂(001) under amorphous SiO₂. A carrier on such an atom counts as staying at the defect, but the place given and the model of the images don't follow it there. ", "HSE06": 4.18, "HISS": 4.82, "TASK": 3.78, "r²SCAN": 3.48}, {"member": "at a depth of 2.0 Å (O211, which was bonded to two Si)", "note": "In HSE06 these two charges are never the lowest together. In HSE06's charge +3 the passivant has left the vacancy's neighbours, and bonds only to O149. That charge's energies and levels are those of the open vacancy with the passivant beside it. In HSE06's charge +2 the passivant has left the vacancy's neighbours, and bonds only to O267. That charge's energies and levels are those of the open vacancy with the passivant beside it. Bare: In r²SCAN charge 0 lies 0.57 eV lower, by its relaxation alone, once the defect has moved to a site nearby, which isn't counted here. With the passivant: In HSE06 these atoms have left their sites in the clean stack, by up to 1.9 Å: in charge +3, Si163; in charge +2, +1, 0 and −1, Si161. The energies and levels of such a charge include that rearrangement. With the passivant: In charge +2 the atoms ended in different forms in HSE06 and r²SCAN, so part of their difference is one of structure.", "HSE06": 4.92, "HISS": 5.63, "TASK": 4.1, "r²SCAN": 4.17}, {"member": "at a depth of 6.2 Å (O257, which was bonded to two Si)", "note": "In HSE06 these two charges are never the lowest together. In HSE06's charge +3 the passivant has left the vacancy's neighbours, and bonds only to O210. That charge's energies and levels are those of the open vacancy with the passivant beside it. In HSE06's charge +2 the passivant has left the vacancy's neighbours, and bonds only to O231. That charge's energies and levels are those of the open vacancy with the passivant beside it. Bare: In HSE06 these atoms have left their sites in the clean stack, by up to 2.2 Å: in charge +2, O255. The energies and levels of such a charge include that rearrangement. Bare: In charge +2 the atoms ended in different forms in HSE06 and r²SCAN, so part of their difference is one of structure. With the passivant: In HSE06 these atoms have left their sites in the clean stack, by up to 2.2 Å: in charge +3, Si182, O255 and O266; in charge +2 and +1, O255; in charge −1, Si165. The energies and levels of such a charge include that rearrangement. With the passivant: In HSE06's charge +3 the stack has rebonded well beyond the defect, and an atom over 5 Å away has moved by over 1 Å. Its energy and levels include that rearrangement.", "HSE06": 4.28, "HISS": 5.04, "TASK": 3.55, "r²SCAN": 3.37}], "agreement": {"margin": 0.05, "HISS against HSE06": {"on_each_member's_sign": {"agree": 4, "disagree": 0}, "on_each_pair's_order": {"agree": 6, "disagree": 0}, "mean_difference": 0.698, "mean_absolute_difference_as_percent_of_the_mean_size": 15.5, "mean_absolute_difference_in_changes_between_members_as_percent_of_their_mean_size": 15.4}, "TASK against HSE06": {"on_each_member's_sign": {"agree": 4, "disagree": 0}, "on_each_pair's_order": {"agree": 4, "disagree": 2}, "mean_difference": -0.563, "mean_absolute_difference_as_percent_of_the_mean_size": 12.5, "mean_absolute_difference_in_changes_between_members_as_percent_of_their_mean_size": 74.4}, "r²SCAN against HSE06": {"on_each_member's_sign": {"agree": 4, "disagree": 0}, "on_each_pair's_order": {"agree": 5, "disagree": 1}, "mean_difference": -0.792, "mean_absolute_difference_as_percent_of_the_mean_size": 17.6, "mean_absolute_difference_in_changes_between_members_as_percent_of_their_mean_size": 27.2}}}, {"quantity": "the level +3/+1 with the passivant, in eV over the valence edge of monoclinic HfO₂", "methods_and_checks": ["Plane-wave PAW DFT, with waves that fade out about a cutoff of 510 eV and end at 561, the one k-point (¼, ¼, ¼) and 0.01 eV of Gaussian smearing. The meta-GGA r²SCAN and the screened hybrid HSE06 each relaxed all the atoms, at a fixed lattice. The learned potential PET-MAD proposed the forms. Each defect is in its lowest held charge, and a group such as OH is whole unless a note says otherwise. A layer's band edges are calculated apart, in the same functional on a k-mesh, and lined up by the potential at its inner atoms. They are the bulk material's, and lack a thin layer's confinement, though a monolayer's are those of the lone sheet. A crystal's have r²SCAN's shift from spin–orbit coupling, which nothing else has, and a glass's lie in the tails of its bands. Against 10 measured activation energies of H₂'s reaction with dangling bonds and of the H's loss, with zero-point terms, HSE06 was 0.35 eV off on average (16% of their size). That missed our marks, but beat predicting no change between like cases. The others' mean misses were: HISS 0.36 eV (17%), r²SCAN 0.39 eV (18%). At the Si and Ge of a channel, its barriers counted from H₂ in the gas were on average 0.33 eV too low (21%), and its energies to free an H atom 0.48 eV too high (18%). Some of the measured barriers count from H₂ dissolved in the oxide, which could move that first error by 0.1 eV (6%) either way. Those are all in Si, SiGe, SiC or SiO₂, and no other material's, passivant's or step's energy was checked. r²SCAN's anharmonic X–H stretches were on average 2.6% from 12 measured ones, some of them on free surfaces. That failed our check, as it did no better between like cases than predicting no change. Against 10 measured levels of dangling bonds at Si and SiC under SiO₂, HSE06 was 0.58 eV off on average (28% of the gap). That failed our check, as it did no better between like cases than predicting no change. On Si its +1/0 levels were on average 0.31 eV too low (28%), and its 0/−1 levels 0.13 eV too high (12%). On SiC those of a C adatom over a second-layer C, which may not be the measured centre, were 2.01 eV too high (62%). Against 46 measured levels of main-group defects in bulk crystals, placed in the middle of such stacks' channels, HSE06 gave a value for 43, and was 0.13 eV off on average (7% of the gap). That missed our marks, but beat predicting no change between like cases. Against 24 measured levels of transition metals placed likewise, HSE06 was 0.18 eV off on average (13% of the gap). That passed our check. Against 9 measured levels in insulators, which are less surely assigned, HSE06 gave a value for 7, and was 0.54 eV off on average (8% of the insulator's calculated gap), mostly too low. That missed our marks, but beat predicting no change between like cases. Against 36 measured valence offsets at insulators, HSE06 was 0.73 eV off on average (36% of their size), mostly too low. That missed our marks, but beat predicting no change between like cases. HSE06's isotropic hyperfine couplings were a median of 22% from 9 measured ones. That missed our marks, but beat predicting no change between like cases. For monoclinic HfO₂(001) on amorphous SiO₂, the HSE06 barrier for holes from monoclinic HfO₂ into amorphous SiO₂, as a mean over its interfaces, is 0.44 eV (43%) under the median of 2 laboratories' measurements."], "members": [{"member": "at a depth of -0.2 Å (O227, which was bonded to two Hf and one Si)", "note": "In HSE06's charge +3 the passivant has left the vacancy's neighbours, and bonds only to O266. The vacancy has itself moved or spread, so that charge's energies and levels include a rearrangement, which the bare defect's may lack. In HSE06's charge +2 the passivant has left the vacancy's neighbours, and bonds only to O266. The vacancy has itself moved or spread, so that charge's energies and levels include a rearrangement, which the bare defect's may lack. In HSE06's charge +1 and 0 the passivated vacancy has moved or spread, by the test that the bare one has. Such a charge's energies and levels include that rearrangement. Bare: In r²SCAN the search found a lower electronic state for charge −2, whose energy is given without a relaxation of its own. Bare: In HSE06's charge +2 every held start rebonded, so that the defect left the site at which it was made, or spread into the glass. A level to a charge that stayed includes that rearrangement, which needn't be undone when the carrier returns. Bare: In charge +2 the atoms ended in different forms in HSE06 and r²SCAN, so part of their difference is one of structure. With the passivant: In HSE06 these atoms have left their sites in the clean stack, by up to 2.3 Å: in charge +3 and +2, O138 and O233; in charge +1 and 0, H268 and O233. The energies and levels of such a charge include that rearrangement. With the passivant: In HSE06's charge +3 and +2 the stack has rebonded well beyond the defect, and an atom over 5 Å away has moved by over 1 Å. Its energy and levels include that rearrangement.", "HSE06": 3.5, "HISS": 4.07, "TASK": 3.2, "r²SCAN": 2.66}, {"member": "at a depth of 0.6 Å (O266, which was bonded to one Hf and one Si)", "note": "In HSE06's charge +3 the passivant has left the vacancy's neighbours, and bonds only to O133. That charge's energies and levels are those of the open vacancy with the passivant beside it. In HSE06's charge +2 the passivant has left the vacancy's neighbours, and bonds only to O265. That charge's energies and levels are those of the open vacancy with the passivant beside it. Bare: In charge −1 the atoms ended in different forms in HSE06 and r²SCAN, so part of their difference is one of structure. With the passivant: In r²SCAN charge +3 lies 0.21 eV lower, by its relaxation alone, once the defect has moved to a site nearby, which isn't counted here. With the passivant: In HSE06 these atoms have left their sites in the clean stack, by up to 1.7 Å: in charge +3, Si171. The energies and levels of such a charge include that rearrangement. With the passivant: In HSE06's charge +3 the stack has rebonded well beyond the defect, and an atom over 5 Å away has moved by over 1 Å. Its energy and levels include that rearrangement. With the passivant: In HSE06's charge −1 the defect's rebonding has left Si157 short of a bond, about 4 Å away and 1.5 Å into the amorphous SiO₂ from interface 1, monoclinic HfO₂(001) under amorphous SiO₂. A carrier on such an atom counts as staying at the defect, but the place given and the model of the images don't follow it there. ", "HSE06": 2.97, "HISS": 3.52, "TASK": 2.49, "r²SCAN": 2.18}, {"member": "at a depth of 2.0 Å (O211, which was bonded to two Si)", "note": "In HSE06's charge +3 the passivant has left the vacancy's neighbours, and bonds only to O149. That charge's energies and levels are those of the open vacancy with the passivant beside it. In HSE06's charge +2 the passivant has left the vacancy's neighbours, and bonds only to O267. That charge's energies and levels are those of the open vacancy with the passivant beside it. Bare: In r²SCAN charge 0 lies 0.57 eV lower, by its relaxation alone, once the defect has moved to a site nearby, which isn't counted here. With the passivant: In HSE06 these atoms have left their sites in the clean stack, by up to 1.9 Å: in charge +3, Si163; in charge +2, +1, 0 and −1, Si161. The energies and levels of such a charge include that rearrangement. With the passivant: In charge +2 the atoms ended in different forms in HSE06 and r²SCAN, so part of their difference is one of structure.", "HSE06": 2.75, "HISS": 3.36, "TASK": 1.95, "r²SCAN": 1.96}, {"member": "at a depth of 6.2 Å (O257, which was bonded to two Si)", "note": "In HSE06's charge +3 the passivant has left the vacancy's neighbours, and bonds only to O210. That charge's energies and levels are those of the open vacancy with the passivant beside it. In HSE06's charge +2 the passivant has left the vacancy's neighbours, and bonds only to O231. That charge's energies and levels are those of the open vacancy with the passivant beside it. Bare: In HSE06 these atoms have left their sites in the clean stack, by up to 2.2 Å: in charge +2, O255. The energies and levels of such a charge include that rearrangement. Bare: In charge +2 the atoms ended in different forms in HSE06 and r²SCAN, so part of their difference is one of structure. With the passivant: In HSE06 these atoms have left their sites in the clean stack, by up to 2.2 Å: in charge +3, Si182, O255 and O266; in charge +2 and +1, O255; in charge −1, Si165. The energies and levels of such a charge include that rearrangement. With the passivant: In HSE06's charge +3 the stack has rebonded well beyond the defect, and an atom over 5 Å away has moved by over 1 Å. Its energy and levels include that rearrangement.", "HSE06": 2.32, "HISS": 2.93, "TASK": 1.69, "r²SCAN": 1.5}], "agreement": {"margin": 0.05, "HISS against HSE06": {"on_each_member's_sign": {"agree": 4, "disagree": 0}, "on_each_pair's_order": {"agree": 6, "disagree": 0}, "mean_difference": 0.585, "mean_absolute_difference_as_percent_of_the_mean_size": 20.3, "mean_absolute_difference_in_changes_between_members_as_percent_of_their_mean_size": 5.9}, "TASK against HSE06": {"on_each_member's_sign": {"agree": 4, "disagree": 0}, "on_each_pair's_order": {"agree": 6, "disagree": 0}, "mean_difference": -0.552, "mean_absolute_difference_as_percent_of_the_mean_size": 19.2, "mean_absolute_difference_in_changes_between_members_as_percent_of_their_mean_size": 43.9}, "r²SCAN against HSE06": {"on_each_member's_sign": {"agree": 4, "disagree": 0}, "on_each_pair's_order": {"agree": 6, "disagree": 0}, "mean_difference": -0.81, "mean_absolute_difference_as_percent_of_the_mean_size": 28.1, "mean_absolute_difference_in_changes_between_members_as_percent_of_their_mean_size": 4.8}}}, {"quantity": "the level +2/+1 with the passivant, in eV over the valence edge of monoclinic HfO₂", "methods_and_checks": ["Plane-wave PAW DFT, with waves that fade out about a cutoff of 510 eV and end at 561, the one k-point (¼, ¼, ¼) and 0.01 eV of Gaussian smearing. The meta-GGA r²SCAN and the screened hybrid HSE06 each relaxed all the atoms, at a fixed lattice. The learned potential PET-MAD proposed the forms. Each defect is in its lowest held charge, and a group such as OH is whole unless a note says otherwise. A layer's band edges are calculated apart, in the same functional on a k-mesh, and lined up by the potential at its inner atoms. They are the bulk material's, and lack a thin layer's confinement, though a monolayer's are those of the lone sheet. A crystal's have r²SCAN's shift from spin–orbit coupling, which nothing else has, and a glass's lie in the tails of its bands. Against 10 measured activation energies of H₂'s reaction with dangling bonds and of the H's loss, with zero-point terms, HSE06 was 0.35 eV off on average (16% of their size). That missed our marks, but beat predicting no change between like cases. The others' mean misses were: HISS 0.36 eV (17%), r²SCAN 0.39 eV (18%). At the Si and Ge of a channel, its barriers counted from H₂ in the gas were on average 0.33 eV too low (21%), and its energies to free an H atom 0.48 eV too high (18%). Some of the measured barriers count from H₂ dissolved in the oxide, which could move that first error by 0.1 eV (6%) either way. Those are all in Si, SiGe, SiC or SiO₂, and no other material's, passivant's or step's energy was checked. r²SCAN's anharmonic X–H stretches were on average 2.6% from 12 measured ones, some of them on free surfaces. That failed our check, as it did no better between like cases than predicting no change. Against 10 measured levels of dangling bonds at Si and SiC under SiO₂, HSE06 was 0.58 eV off on average (28% of the gap). That failed our check, as it did no better between like cases than predicting no change. On Si its +1/0 levels were on average 0.31 eV too low (28%), and its 0/−1 levels 0.13 eV too high (12%). On SiC those of a C adatom over a second-layer C, which may not be the measured centre, were 2.01 eV too high (62%). Against 46 measured levels of main-group defects in bulk crystals, placed in the middle of such stacks' channels, HSE06 gave a value for 43, and was 0.13 eV off on average (7% of the gap). That missed our marks, but beat predicting no change between like cases. Against 24 measured levels of transition metals placed likewise, HSE06 was 0.18 eV off on average (13% of the gap). That passed our check. Against 9 measured levels in insulators, which are less surely assigned, HSE06 gave a value for 7, and was 0.54 eV off on average (8% of the insulator's calculated gap), mostly too low. That missed our marks, but beat predicting no change between like cases. Against 36 measured valence offsets at insulators, HSE06 was 0.73 eV off on average (36% of their size), mostly too low. That missed our marks, but beat predicting no change between like cases. HSE06's isotropic hyperfine couplings were a median of 22% from 9 measured ones. That missed our marks, but beat predicting no change between like cases. For monoclinic HfO₂(001) on amorphous SiO₂, the HSE06 barrier for holes from monoclinic HfO₂ into amorphous SiO₂, as a mean over its interfaces, is 0.44 eV (43%) under the median of 2 laboratories' measurements."], "members": [{"member": "at a depth of -0.2 Å (O227, which was bonded to two Hf and one Si)", "note": "In HSE06 these two charges are never the lowest together. In HSE06's charge +3 the passivant has left the vacancy's neighbours, and bonds only to O266. The vacancy has itself moved or spread, so that charge's energies and levels include a rearrangement, which the bare defect's may lack. In HSE06's charge +2 the passivant has left the vacancy's neighbours, and bonds only to O266. The vacancy has itself moved or spread, so that charge's energies and levels include a rearrangement, which the bare defect's may lack. In HSE06's charge +1 and 0 the passivated vacancy has moved or spread, by the test that the bare one has. Such a charge's energies and levels include that rearrangement. Bare: In r²SCAN the search found a lower electronic state for charge −2, whose energy is given without a relaxation of its own. Bare: In HSE06's charge +2 every held start rebonded, so that the defect left the site at which it was made, or spread into the glass. A level to a charge that stayed includes that rearrangement, which needn't be undone when the carrier returns. Bare: In charge +2 the atoms ended in different forms in HSE06 and r²SCAN, so part of their difference is one of structure. With the passivant: In HSE06 these atoms have left their sites in the clean stack, by up to 2.3 Å: in charge +3 and +2, O138 and O233; in charge +1 and 0, H268 and O233. The energies and levels of such a charge include that rearrangement. With the passivant: In HSE06's charge +3 and +2 the stack has rebonded well beyond the defect, and an atom over 5 Å away has moved by over 1 Å. Its energy and levels include that rearrangement.", "HSE06": 2.4, "HISS": 2.86, "TASK": 2.1, "r²SCAN": 1.53}, {"member": "at a depth of 0.6 Å (O266, which was bonded to one Hf and one Si)", "note": "In HSE06 these two charges are never the lowest together. In HSE06's charge +3 the passivant has left the vacancy's neighbours, and bonds only to O133. That charge's energies and levels are those of the open vacancy with the passivant beside it. In HSE06's charge +2 the passivant has left the vacancy's neighbours, and bonds only to O265. That charge's energies and levels are those of the open vacancy with the passivant beside it. Bare: In charge −1 the atoms ended in different forms in HSE06 and r²SCAN, so part of their difference is one of structure. With the passivant: In r²SCAN charge +3 lies 0.21 eV lower, by its relaxation alone, once the defect has moved to a site nearby, which isn't counted here. With the passivant: In HSE06 these atoms have left their sites in the clean stack, by up to 1.7 Å: in charge +3, Si171. The energies and levels of such a charge include that rearrangement. With the passivant: In HSE06's charge +3 the stack has rebonded well beyond the defect, and an atom over 5 Å away has moved by over 1 Å. Its energy and levels include that rearrangement. With the passivant: In HSE06's charge −1 the defect's rebonding has left Si157 short of a bond, about 4 Å away and 1.5 Å into the amorphous SiO₂ from interface 1, monoclinic HfO₂(001) under amorphous SiO₂. A carrier on such an atom counts as staying at the defect, but the place given and the model of the images don't follow it there. ", "HSE06": 1.76, "HISS": 2.23, "TASK": 1.2, "r²SCAN": 0.87}, {"member": "at a depth of 2.0 Å (O211, which was bonded to two Si)", "note": "In HSE06 these two charges are never the lowest together. In HSE06's charge +3 the passivant has left the vacancy's neighbours, and bonds only to O149. That charge's energies and levels are those of the open vacancy with the passivant beside it. In HSE06's charge +2 the passivant has left the vacancy's neighbours, and bonds only to O267. That charge's energies and levels are those of the open vacancy with the passivant beside it. Bare: In r²SCAN charge 0 lies 0.57 eV lower, by its relaxation alone, once the defect has moved to a site nearby, which isn't counted here. With the passivant: In HSE06 these atoms have left their sites in the clean stack, by up to 1.9 Å: in charge +3, Si163; in charge +2, +1, 0 and −1, Si161. The energies and levels of such a charge include that rearrangement. With the passivant: In charge +2 the atoms ended in different forms in HSE06 and r²SCAN, so part of their difference is one of structure.", "HSE06": 0.58, "HISS": 1.1, "TASK": -0.19, "r²SCAN": -0.26}, {"member": "at a depth of 6.2 Å (O257, which was bonded to two Si)", "note": "In HSE06 these two charges are never the lowest together. In HSE06's charge +3 the passivant has left the vacancy's neighbours, and bonds only to O210. That charge's energies and levels are those of the open vacancy with the passivant beside it. In HSE06's charge +2 the passivant has left the vacancy's neighbours, and bonds only to O231. That charge's energies and levels are those of the open vacancy with the passivant beside it. Bare: In HSE06 these atoms have left their sites in the clean stack, by up to 2.2 Å: in charge +2, O255. The energies and levels of such a charge include that rearrangement. Bare: In charge +2 the atoms ended in different forms in HSE06 and r²SCAN, so part of their difference is one of structure. With the passivant: In HSE06 these atoms have left their sites in the clean stack, by up to 2.2 Å: in charge +3, Si182, O255 and O266; in charge +2 and +1, O255; in charge −1, Si165. The energies and levels of such a charge include that rearrangement. With the passivant: In HSE06's charge +3 the stack has rebonded well beyond the defect, and an atom over 5 Å away has moved by over 1 Å. Its energy and levels include that rearrangement.", "HSE06": 0.37, "HISS": 0.82, "TASK": -0.17, "r²SCAN": -0.36}], "agreement": {"margin": 0.05, "HISS against HSE06": {"on_each_member's_sign": {"agree": 4, "disagree": 0}, "on_each_pair's_order": {"agree": 6, "disagree": 0}, "mean_difference": 0.475, "mean_absolute_difference_as_percent_of_the_mean_size": 37.2, "mean_absolute_difference_in_changes_between_members_as_percent_of_their_mean_size": 3.0}, "TASK against HSE06": {"on_each_member's_sign": {"agree": 2, "disagree": 2}, "on_each_pair's_order": {"agree": 5, "disagree": 0, "too_close_to_tell": 1}, "mean_difference": -0.542, "mean_absolute_difference_as_percent_of_the_mean_size": 42.5, "mean_absolute_difference_in_changes_between_members_as_percent_of_their_mean_size": 19.7}, "r²SCAN against HSE06": {"on_each_member's_sign": {"agree": 2, "disagree": 2}, "on_each_pair's_order": {"agree": 6, "disagree": 0}, "mean_difference": -0.833, "mean_absolute_difference_as_percent_of_the_mean_size": 65.2, "mean_absolute_difference_in_changes_between_members_as_percent_of_their_mean_size": 7.0}}}, {"quantity": "the level +1/0 with the passivant, in eV over the valence edge of monoclinic HfO₂", "methods_and_checks": ["Plane-wave PAW DFT, with waves that fade out about a cutoff of 510 eV and end at 561, the one k-point (¼, ¼, ¼) and 0.01 eV of Gaussian smearing. The meta-GGA r²SCAN and the screened hybrid HSE06 each relaxed all the atoms, at a fixed lattice. The learned potential PET-MAD proposed the forms. Each defect is in its lowest held charge, and a group such as OH is whole unless a note says otherwise. A layer's band edges are calculated apart, in the same functional on a k-mesh, and lined up by the potential at its inner atoms. They are the bulk material's, and lack a thin layer's confinement, though a monolayer's are those of the lone sheet. A crystal's have r²SCAN's shift from spin–orbit coupling, which nothing else has, and a glass's lie in the tails of its bands. Against 10 measured activation energies of H₂'s reaction with dangling bonds and of the H's loss, with zero-point terms, HSE06 was 0.35 eV off on average (16% of their size). That missed our marks, but beat predicting no change between like cases. The others' mean misses were: HISS 0.36 eV (17%), r²SCAN 0.39 eV (18%). At the Si and Ge of a channel, its barriers counted from H₂ in the gas were on average 0.33 eV too low (21%), and its energies to free an H atom 0.48 eV too high (18%). Some of the measured barriers count from H₂ dissolved in the oxide, which could move that first error by 0.1 eV (6%) either way. Those are all in Si, SiGe, SiC or SiO₂, and no other material's, passivant's or step's energy was checked. r²SCAN's anharmonic X–H stretches were on average 2.6% from 12 measured ones, some of them on free surfaces. That failed our check, as it did no better between like cases than predicting no change. Against 10 measured levels of dangling bonds at Si and SiC under SiO₂, HSE06 was 0.58 eV off on average (28% of the gap). That failed our check, as it did no better between like cases than predicting no change. On Si its +1/0 levels were on average 0.31 eV too low (28%), and its 0/−1 levels 0.13 eV too high (12%). On SiC those of a C adatom over a second-layer C, which may not be the measured centre, were 2.01 eV too high (62%). Against 46 measured levels of main-group defects in bulk crystals, placed in the middle of such stacks' channels, HSE06 gave a value for 43, and was 0.13 eV off on average (7% of the gap). That missed our marks, but beat predicting no change between like cases. Against 24 measured levels of transition metals placed likewise, HSE06 was 0.18 eV off on average (13% of the gap). That passed our check. Against 9 measured levels in insulators, which are less surely assigned, HSE06 gave a value for 7, and was 0.54 eV off on average (8% of the insulator's calculated gap), mostly too low. That missed our marks, but beat predicting no change between like cases. Against 36 measured valence offsets at insulators, HSE06 was 0.73 eV off on average (36% of their size), mostly too low. That missed our marks, but beat predicting no change between like cases. HSE06's isotropic hyperfine couplings were a median of 22% from 9 measured ones. That missed our marks, but beat predicting no change between like cases. For monoclinic HfO₂(001) on amorphous SiO₂, the HSE06 barrier for holes from monoclinic HfO₂ into amorphous SiO₂, as a mean over its interfaces, is 0.44 eV (43%) under the median of 2 laboratories' measurements."], "members": [{"member": "at a depth of -0.2 Å (O227, which was bonded to two Hf and one Si)", "note": "In HSE06 these two charges are never the lowest together. In HSE06's charge +3 the passivant has left the vacancy's neighbours, and bonds only to O266. The vacancy has itself moved or spread, so that charge's energies and levels include a rearrangement, which the bare defect's may lack. In HSE06's charge +2 the passivant has left the vacancy's neighbours, and bonds only to O266. The vacancy has itself moved or spread, so that charge's energies and levels include a rearrangement, which the bare defect's may lack. In HSE06's charge +1 and 0 the passivated vacancy has moved or spread, by the test that the bare one has. Such a charge's energies and levels include that rearrangement. Bare: In r²SCAN the search found a lower electronic state for charge −2, whose energy is given without a relaxation of its own. Bare: In HSE06's charge +2 every held start rebonded, so that the defect left the site at which it was made, or spread into the glass. A level to a charge that stayed includes that rearrangement, which needn't be undone when the carrier returns. Bare: In charge +2 the atoms ended in different forms in HSE06 and r²SCAN, so part of their difference is one of structure. With the passivant: In HSE06 these atoms have left their sites in the clean stack, by up to 2.3 Å: in charge +3 and +2, O138 and O233; in charge +1 and 0, H268 and O233. The energies and levels of such a charge include that rearrangement. With the passivant: In HSE06's charge +3 and +2 the stack has rebonded well beyond the defect, and an atom over 5 Å away has moved by over 1 Å. Its energy and levels include that rearrangement.", "HSE06": 5.2, "HISS": 5.87, "TASK": 4.74, "r²SCAN": 4.35}, {"member": "at a depth of 0.6 Å (O266, which was bonded to one Hf and one Si)", "note": "In HSE06 these two charges are never the lowest together. In HSE06's charge +3 the passivant has left the vacancy's neighbours, and bonds only to O133. That charge's energies and levels are those of the open vacancy with the passivant beside it. In HSE06's charge +2 the passivant has left the vacancy's neighbours, and bonds only to O265. That charge's energies and levels are those of the open vacancy with the passivant beside it. Bare: In charge −1 the atoms ended in different forms in HSE06 and r²SCAN, so part of their difference is one of structure. With the passivant: In r²SCAN charge +3 lies 0.21 eV lower, by its relaxation alone, once the defect has moved to a site nearby, which isn't counted here. With the passivant: In HSE06 these atoms have left their sites in the clean stack, by up to 1.7 Å: in charge +3, Si171. The energies and levels of such a charge include that rearrangement. With the passivant: In HSE06's charge +3 the stack has rebonded well beyond the defect, and an atom over 5 Å away has moved by over 1 Å. Its energy and levels include that rearrangement. With the passivant: In HSE06's charge −1 the defect's rebonding has left Si157 short of a bond, about 4 Å away and 1.5 Å into the amorphous SiO₂ from interface 1, monoclinic HfO₂(001) under amorphous SiO₂. A carrier on such an atom counts as staying at the defect, but the place given and the model of the images don't follow it there. ", "HSE06": 5.12, "HISS": 5.84, "TASK": 4.78, "r²SCAN": 4.3}, {"member": "at a depth of 2.0 Å (O211, which was bonded to two Si)", "note": "In HSE06 these two charges are never the lowest together. In HSE06's charge +3 the passivant has left the vacancy's neighbours, and bonds only to O149. That charge's energies and levels are those of the open vacancy with the passivant beside it. In HSE06's charge +2 the passivant has left the vacancy's neighbours, and bonds only to O267. That charge's energies and levels are those of the open vacancy with the passivant beside it. Bare: In r²SCAN charge 0 lies 0.57 eV lower, by its relaxation alone, once the defect has moved to a site nearby, which isn't counted here. With the passivant: In HSE06 these atoms have left their sites in the clean stack, by up to 1.9 Å: in charge +3, Si163; in charge +2, +1, 0 and −1, Si161. The energies and levels of such a charge include that rearrangement. With the passivant: In charge +2 the atoms ended in different forms in HSE06 and r²SCAN, so part of their difference is one of structure.", "HSE06": 6.38, "HISS": 7.24, "TASK": 5.45, "r²SCAN": 5.42}, {"member": "at a depth of 6.2 Å (O257, which was bonded to two Si)", "note": "In HSE06 these two charges are never the lowest together. In HSE06's charge +3 the passivant has left the vacancy's neighbours, and bonds only to O210. That charge's energies and levels are those of the open vacancy with the passivant beside it. In HSE06's charge +2 the passivant has left the vacancy's neighbours, and bonds only to O231. That charge's energies and levels are those of the open vacancy with the passivant beside it. Bare: In HSE06 these atoms have left their sites in the clean stack, by up to 2.2 Å: in charge +2, O255. The energies and levels of such a charge include that rearrangement. Bare: In charge +2 the atoms ended in different forms in HSE06 and r²SCAN, so part of their difference is one of structure. With the passivant: In HSE06 these atoms have left their sites in the clean stack, by up to 2.2 Å: in charge +3, Si182, O255 and O266; in charge +2 and +1, O255; in charge −1, Si165. The energies and levels of such a charge include that rearrangement. With the passivant: In HSE06's charge +3 the stack has rebonded well beyond the defect, and an atom over 5 Å away has moved by over 1 Å. Its energy and levels include that rearrangement.", "HSE06": 6.5, "HISS": 7.24, "TASK": 6.39, "r²SCAN": 5.63}], "agreement": {"margin": 0.05, "HISS against HSE06": {"on_each_member's_sign": {"agree": 4, "disagree": 0}, "on_each_pair's_order": {"agree": 4, "disagree": 0, "too_close_to_tell": 2}, "mean_difference": 0.748, "mean_absolute_difference_as_percent_of_the_mean_size": 12.9, "mean_absolute_difference_in_changes_between_members_as_percent_of_their_mean_size": 11.1}, "TASK against HSE06": {"on_each_member's_sign": {"agree": 4, "disagree": 0}, "on_each_pair's_order": {"agree": 5, "disagree": 0, "too_close_to_tell": 1}, "mean_difference": -0.46, "mean_absolute_difference_as_percent_of_the_mean_size": 7.9, "mean_absolute_difference_in_changes_between_members_as_percent_of_their_mean_size": 48.5}, "r²SCAN against HSE06": {"on_each_member's_sign": {"agree": 4, "disagree": 0}, "on_each_pair's_order": {"agree": 5, "disagree": 0, "too_close_to_tell": 1}, "mean_difference": -0.875, "mean_absolute_difference_as_percent_of_the_mean_size": 15.1, "mean_absolute_difference_in_changes_between_members_as_percent_of_their_mean_size": 8.3}}}, {"quantity": "the level +1/−1 with the passivant, in eV over the valence edge of monoclinic HfO₂", "methods_and_checks": ["Plane-wave PAW DFT, with waves that fade out about a cutoff of 510 eV and end at 561, the one k-point (¼, ¼, ¼) and 0.01 eV of Gaussian smearing. The meta-GGA r²SCAN and the screened hybrid HSE06 each relaxed all the atoms, at a fixed lattice. The learned potential PET-MAD proposed the forms. Each defect is in its lowest held charge, and a group such as OH is whole unless a note says otherwise. A layer's band edges are calculated apart, in the same functional on a k-mesh, and lined up by the potential at its inner atoms. They are the bulk material's, and lack a thin layer's confinement, though a monolayer's are those of the lone sheet. A crystal's have r²SCAN's shift from spin–orbit coupling, which nothing else has, and a glass's lie in the tails of its bands. Against 10 measured activation energies of H₂'s reaction with dangling bonds and of the H's loss, with zero-point terms, HSE06 was 0.35 eV off on average (16% of their size). That missed our marks, but beat predicting no change between like cases. The others' mean misses were: HISS 0.36 eV (17%), r²SCAN 0.39 eV (18%). At the Si and Ge of a channel, its barriers counted from H₂ in the gas were on average 0.33 eV too low (21%), and its energies to free an H atom 0.48 eV too high (18%). Some of the measured barriers count from H₂ dissolved in the oxide, which could move that first error by 0.1 eV (6%) either way. Those are all in Si, SiGe, SiC or SiO₂, and no other material's, passivant's or step's energy was checked. r²SCAN's anharmonic X–H stretches were on average 2.6% from 12 measured ones, some of them on free surfaces. That failed our check, as it did no better between like cases than predicting no change. Against 10 measured levels of dangling bonds at Si and SiC under SiO₂, HSE06 was 0.58 eV off on average (28% of the gap). That failed our check, as it did no better between like cases than predicting no change. On Si its +1/0 levels were on average 0.31 eV too low (28%), and its 0/−1 levels 0.13 eV too high (12%). On SiC those of a C adatom over a second-layer C, which may not be the measured centre, were 2.01 eV too high (62%). Against 46 measured levels of main-group defects in bulk crystals, placed in the middle of such stacks' channels, HSE06 gave a value for 43, and was 0.13 eV off on average (7% of the gap). That missed our marks, but beat predicting no change between like cases. Against 24 measured levels of transition metals placed likewise, HSE06 was 0.18 eV off on average (13% of the gap). That passed our check. Against 9 measured levels in insulators, which are less surely assigned, HSE06 gave a value for 7, and was 0.54 eV off on average (8% of the insulator's calculated gap), mostly too low. That missed our marks, but beat predicting no change between like cases. Against 36 measured valence offsets at insulators, HSE06 was 0.73 eV off on average (36% of their size), mostly too low. That missed our marks, but beat predicting no change between like cases. HSE06's isotropic hyperfine couplings were a median of 22% from 9 measured ones. That missed our marks, but beat predicting no change between like cases. For monoclinic HfO₂(001) on amorphous SiO₂, the HSE06 barrier for holes from monoclinic HfO₂ into amorphous SiO₂, as a mean over its interfaces, is 0.44 eV (43%) under the median of 2 laboratories' measurements."], "members": [{"member": "at a depth of -0.2 Å (O227, which was bonded to two Hf and one Si)", "note": "In HSE06's charge +3 the passivant has left the vacancy's neighbours, and bonds only to O266. The vacancy has itself moved or spread, so that charge's energies and levels include a rearrangement, which the bare defect's may lack. In HSE06's charge +2 the passivant has left the vacancy's neighbours, and bonds only to O266. The vacancy has itself moved or spread, so that charge's energies and levels include a rearrangement, which the bare defect's may lack. In HSE06's charge +1 and 0 the passivated vacancy has moved or spread, by the test that the bare one has. Such a charge's energies and levels include that rearrangement. Bare: In r²SCAN the search found a lower electronic state for charge −2, whose energy is given without a relaxation of its own. Bare: In HSE06's charge +2 every held start rebonded, so that the defect left the site at which it was made, or spread into the glass. A level to a charge that stayed includes that rearrangement, which needn't be undone when the carrier returns. Bare: In charge +2 the atoms ended in different forms in HSE06 and r²SCAN, so part of their difference is one of structure. With the passivant: In HSE06 these atoms have left their sites in the clean stack, by up to 2.3 Å: in charge +3 and +2, O138 and O233; in charge +1 and 0, H268 and O233. The energies and levels of such a charge include that rearrangement. With the passivant: In HSE06's charge +3 and +2 the stack has rebonded well beyond the defect, and an atom over 5 Å away has moved by over 1 Å. Its energy and levels include that rearrangement.", "HSE06": 4.54, "HISS": 5.2, "TASK": 4.5, "r²SCAN": 3.77}, {"member": "at a depth of 0.6 Å (O266, which was bonded to one Hf and one Si)", "note": "In HSE06's charge +3 the passivant has left the vacancy's neighbours, and bonds only to O133. That charge's energies and levels are those of the open vacancy with the passivant beside it. In HSE06's charge +2 the passivant has left the vacancy's neighbours, and bonds only to O265. That charge's energies and levels are those of the open vacancy with the passivant beside it. Bare: In charge −1 the atoms ended in different forms in HSE06 and r²SCAN, so part of their difference is one of structure. With the passivant: In r²SCAN charge +3 lies 0.21 eV lower, by its relaxation alone, once the defect has moved to a site nearby, which isn't counted here. With the passivant: In HSE06 these atoms have left their sites in the clean stack, by up to 1.7 Å: in charge +3, Si171. The energies and levels of such a charge include that rearrangement. With the passivant: In HSE06's charge +3 the stack has rebonded well beyond the defect, and an atom over 5 Å away has moved by over 1 Å. Its energy and levels include that rearrangement. With the passivant: In HSE06's charge −1 the defect's rebonding has left Si157 short of a bond, about 4 Å away and 1.5 Å into the amorphous SiO₂ from interface 1, monoclinic HfO₂(001) under amorphous SiO₂. A carrier on such an atom counts as staying at the defect, but the place given and the model of the images don't follow it there. ", "HSE06": 4.8, "HISS": 5.54, "TASK": 4.54, "r²SCAN": 4.02}, {"member": "at a depth of 2.0 Å (O211, which was bonded to two Si)", "note": "In HSE06's charge +3 the passivant has left the vacancy's neighbours, and bonds only to O149. That charge's energies and levels are those of the open vacancy with the passivant beside it. In HSE06's charge +2 the passivant has left the vacancy's neighbours, and bonds only to O267. That charge's energies and levels are those of the open vacancy with the passivant beside it. Bare: In r²SCAN charge 0 lies 0.57 eV lower, by its relaxation alone, once the defect has moved to a site nearby, which isn't counted here. With the passivant: In HSE06 these atoms have left their sites in the clean stack, by up to 1.9 Å: in charge +3, Si163; in charge +2, +1, 0 and −1, Si161. The energies and levels of such a charge include that rearrangement. With the passivant: In charge +2 the atoms ended in different forms in HSE06 and r²SCAN, so part of their difference is one of structure.", "HSE06": 5.01, "HISS": 5.8, "TASK": 4.58, "r²SCAN": 4.21}, {"member": "at a depth of 6.2 Å (O257, which was bonded to two Si)", "note": "In HSE06's charge +3 the passivant has left the vacancy's neighbours, and bonds only to O210. That charge's energies and levels are those of the open vacancy with the passivant beside it. In HSE06's charge +2 the passivant has left the vacancy's neighbours, and bonds only to O231. That charge's energies and levels are those of the open vacancy with the passivant beside it. Bare: In HSE06 these atoms have left their sites in the clean stack, by up to 2.2 Å: in charge +2, O255. The energies and levels of such a charge include that rearrangement. Bare: In charge +2 the atoms ended in different forms in HSE06 and r²SCAN, so part of their difference is one of structure. With the passivant: In HSE06 these atoms have left their sites in the clean stack, by up to 2.2 Å: in charge +3, Si182, O255 and O266; in charge +2 and +1, O255; in charge −1, Si165. The energies and levels of such a charge include that rearrangement. With the passivant: In HSE06's charge +3 the stack has rebonded well beyond the defect, and an atom over 5 Å away has moved by over 1 Å. Its energy and levels include that rearrangement.", "HSE06": 5.37, "HISS": 6.19, "TASK": 4.95, "r²SCAN": 4.57}], "agreement": {"margin": 0.05, "HISS against HSE06": {"on_each_member's_sign": {"agree": 4, "disagree": 0}, "on_each_pair's_order": {"agree": 6, "disagree": 0}, "mean_difference": 0.753, "mean_absolute_difference_as_percent_of_the_mean_size": 15.3, "mean_absolute_difference_in_changes_between_members_as_percent_of_their_mean_size": 19.6}, "TASK against HSE06": {"on_each_member's_sign": {"agree": 4, "disagree": 0}, "on_each_pair's_order": {"agree": 4, "disagree": 0, "too_close_to_tell": 2}, "mean_difference": -0.287, "mean_absolute_difference_as_percent_of_the_mean_size": 5.8, "mean_absolute_difference_in_changes_between_members_as_percent_of_their_mean_size": 49.3}, "r²SCAN against HSE06": {"on_each_member's_sign": {"agree": 4, "disagree": 0}, "on_each_pair's_order": {"agree": 6, "disagree": 0}, "mean_difference": -0.787, "mean_absolute_difference_as_percent_of_the_mean_size": 16.0, "mean_absolute_difference_in_changes_between_members_as_percent_of_their_mean_size": 4.1}}}, {"quantity": "the level 0/−1 with the passivant, in eV over the valence edge of monoclinic HfO₂", "methods_and_checks": ["Plane-wave PAW DFT, with waves that fade out about a cutoff of 510 eV and end at 561, the one k-point (¼, ¼, ¼) and 0.01 eV of Gaussian smearing. The meta-GGA r²SCAN and the screened hybrid HSE06 each relaxed all the atoms, at a fixed lattice. The learned potential PET-MAD proposed the forms. Each defect is in its lowest held charge, and a group such as OH is whole unless a note says otherwise. A layer's band edges are calculated apart, in the same functional on a k-mesh, and lined up by the potential at its inner atoms. They are the bulk material's, and lack a thin layer's confinement, though a monolayer's are those of the lone sheet. A crystal's have r²SCAN's shift from spin–orbit coupling, which nothing else has, and a glass's lie in the tails of its bands. Against 10 measured activation energies of H₂'s reaction with dangling bonds and of the H's loss, with zero-point terms, HSE06 was 0.35 eV off on average (16% of their size). That missed our marks, but beat predicting no change between like cases. The others' mean misses were: HISS 0.36 eV (17%), r²SCAN 0.39 eV (18%). At the Si and Ge of a channel, its barriers counted from H₂ in the gas were on average 0.33 eV too low (21%), and its energies to free an H atom 0.48 eV too high (18%). Some of the measured barriers count from H₂ dissolved in the oxide, which could move that first error by 0.1 eV (6%) either way. Those are all in Si, SiGe, SiC or SiO₂, and no other material's, passivant's or step's energy was checked. r²SCAN's anharmonic X–H stretches were on average 2.6% from 12 measured ones, some of them on free surfaces. That failed our check, as it did no better between like cases than predicting no change. Against 10 measured levels of dangling bonds at Si and SiC under SiO₂, HSE06 was 0.58 eV off on average (28% of the gap). That failed our check, as it did no better between like cases than predicting no change. On Si its +1/0 levels were on average 0.31 eV too low (28%), and its 0/−1 levels 0.13 eV too high (12%). On SiC those of a C adatom over a second-layer C, which may not be the measured centre, were 2.01 eV too high (62%). Against 46 measured levels of main-group defects in bulk crystals, placed in the middle of such stacks' channels, HSE06 gave a value for 43, and was 0.13 eV off on average (7% of the gap). That missed our marks, but beat predicting no change between like cases. Against 24 measured levels of transition metals placed likewise, HSE06 was 0.18 eV off on average (13% of the gap). That passed our check. Against 9 measured levels in insulators, which are less surely assigned, HSE06 gave a value for 7, and was 0.54 eV off on average (8% of the insulator's calculated gap), mostly too low. That missed our marks, but beat predicting no change between like cases. Against 36 measured valence offsets at insulators, HSE06 was 0.73 eV off on average (36% of their size), mostly too low. That missed our marks, but beat predicting no change between like cases. HSE06's isotropic hyperfine couplings were a median of 22% from 9 measured ones. That missed our marks, but beat predicting no change between like cases. For monoclinic HfO₂(001) on amorphous SiO₂, the HSE06 barrier for holes from monoclinic HfO₂ into amorphous SiO₂, as a mean over its interfaces, is 0.44 eV (43%) under the median of 2 laboratories' measurements."], "members": [{"member": "at a depth of -0.2 Å (O227, which was bonded to two Hf and one Si)", "note": "In HSE06 these two charges are never the lowest together. In HSE06's charge +3 the passivant has left the vacancy's neighbours, and bonds only to O266. The vacancy has itself moved or spread, so that charge's energies and levels include a rearrangement, which the bare defect's may lack. In HSE06's charge +2 the passivant has left the vacancy's neighbours, and bonds only to O266. The vacancy has itself moved or spread, so that charge's energies and levels include a rearrangement, which the bare defect's may lack. In HSE06's charge +1 and 0 the passivated vacancy has moved or spread, by the test that the bare one has. Such a charge's energies and levels include that rearrangement. Bare: In r²SCAN the search found a lower electronic state for charge −2, whose energy is given without a relaxation of its own. Bare: In HSE06's charge +2 every held start rebonded, so that the defect left the site at which it was made, or spread into the glass. A level to a charge that stayed includes that rearrangement, which needn't be undone when the carrier returns. Bare: In charge +2 the atoms ended in different forms in HSE06 and r²SCAN, so part of their difference is one of structure. With the passivant: In HSE06 these atoms have left their sites in the clean stack, by up to 2.3 Å: in charge +3 and +2, O138 and O233; in charge +1 and 0, H268 and O233. The energies and levels of such a charge include that rearrangement. With the passivant: In HSE06's charge +3 and +2 the stack has rebonded well beyond the defect, and an atom over 5 Å away has moved by over 1 Å. Its energy and levels include that rearrangement.", "HSE06": 3.88, "HISS": 4.54, "TASK": 4.25, "r²SCAN": 3.18}, {"member": "at a depth of 0.6 Å (O266, which was bonded to one Hf and one Si)", "note": "In HSE06 these two charges are never the lowest together. In HSE06's charge +3 the passivant has left the vacancy's neighbours, and bonds only to O133. That charge's energies and levels are those of the open vacancy with the passivant beside it. In HSE06's charge +2 the passivant has left the vacancy's neighbours, and bonds only to O265. That charge's energies and levels are those of the open vacancy with the passivant beside it. Bare: In charge −1 the atoms ended in different forms in HSE06 and r²SCAN, so part of their difference is one of structure. With the passivant: In r²SCAN charge +3 lies 0.21 eV lower, by its relaxation alone, once the defect has moved to a site nearby, which isn't counted here. With the passivant: In HSE06 these atoms have left their sites in the clean stack, by up to 1.7 Å: in charge +3, Si171. The energies and levels of such a charge include that rearrangement. With the passivant: In HSE06's charge +3 the stack has rebonded well beyond the defect, and an atom over 5 Å away has moved by over 1 Å. Its energy and levels include that rearrangement. With the passivant: In HSE06's charge −1 the defect's rebonding has left Si157 short of a bond, about 4 Å away and 1.5 Å into the amorphous SiO₂ from interface 1, monoclinic HfO₂(001) under amorphous SiO₂. A carrier on such an atom counts as staying at the defect, but the place given and the model of the images don't follow it there. ", "HSE06": 4.48, "HISS": 5.25, "TASK": 4.29, "r²SCAN": 3.75}, {"member": "at a depth of 2.0 Å (O211, which was bonded to two Si)", "note": "In HSE06 these two charges are never the lowest together. In HSE06's charge +3 the passivant has left the vacancy's neighbours, and bonds only to O149. That charge's energies and levels are those of the open vacancy with the passivant beside it. In HSE06's charge +2 the passivant has left the vacancy's neighbours, and bonds only to O267. That charge's energies and levels are those of the open vacancy with the passivant beside it. Bare: In r²SCAN charge 0 lies 0.57 eV lower, by its relaxation alone, once the defect has moved to a site nearby, which isn't counted here. With the passivant: In HSE06 these atoms have left their sites in the clean stack, by up to 1.9 Å: in charge +3, Si163; in charge +2, +1, 0 and −1, Si161. The energies and levels of such a charge include that rearrangement. With the passivant: In charge +2 the atoms ended in different forms in HSE06 and r²SCAN, so part of their difference is one of structure.", "HSE06": 3.64, "HISS": 4.37, "TASK": 3.71, "r²SCAN": 2.99}, {"member": "at a depth of 6.2 Å (O257, which was bonded to two Si)", "note": "In HSE06 these two charges are never the lowest together. In HSE06's charge +3 the passivant has left the vacancy's neighbours, and bonds only to O210. That charge's energies and levels are those of the open vacancy with the passivant beside it. In HSE06's charge +2 the passivant has left the vacancy's neighbours, and bonds only to O231. That charge's energies and levels are those of the open vacancy with the passivant beside it. Bare: In HSE06 these atoms have left their sites in the clean stack, by up to 2.2 Å: in charge +2, O255. The energies and levels of such a charge include that rearrangement. Bare: In charge +2 the atoms ended in different forms in HSE06 and r²SCAN, so part of their difference is one of structure. With the passivant: In HSE06 these atoms have left their sites in the clean stack, by up to 2.2 Å: in charge +3, Si182, O255 and O266; in charge +2 and +1, O255; in charge −1, Si165. The energies and levels of such a charge include that rearrangement. With the passivant: In HSE06's charge +3 the stack has rebonded well beyond the defect, and an atom over 5 Å away has moved by over 1 Å. Its energy and levels include that rearrangement.", "HSE06": 4.24, "HISS": 5.13, "TASK": 3.51, "r²SCAN": 3.51}], "agreement": {"margin": 0.05, "HISS against HSE06": {"on_each_member's_sign": {"agree": 4, "disagree": 0}, "on_each_pair's_order": {"agree": 6, "disagree": 0}, "mean_difference": 0.762, "mean_absolute_difference_as_percent_of_the_mean_size": 18.8, "mean_absolute_difference_in_changes_between_members_as_percent_of_their_mean_size": 25.3}, "TASK against HSE06": {"on_each_member's_sign": {"agree": 4, "disagree": 0}, "on_each_pair's_order": {"agree": 3, "disagree": 2, "too_close_to_tell": 1}, "mean_difference": -0.12, "mean_absolute_difference_as_percent_of_the_mean_size": 8.4, "mean_absolute_difference_in_changes_between_members_as_percent_of_their_mean_size": 123.6}, "r²SCAN against HSE06": {"on_each_member's_sign": {"agree": 4, "disagree": 0}, "on_each_pair's_order": {"agree": 6, "disagree": 0}, "mean_difference": -0.703, "mean_absolute_difference_as_percent_of_the_mean_size": 17.3, "mean_absolute_difference_in_changes_between_members_as_percent_of_their_mean_size": 9.4}}}]}